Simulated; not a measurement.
{"formula": "SiC", "space_group": "F-43m", "property": "sound speeds, the Debye temperature, and rough estimates of the thermal conductivity", "method": {"name": "Christoffel's equation for sound, starting from the crystal as relaxed in revTPSS", "program": "VASP 6.6.1", "run_in": "revTPSS", "by_quantity": ["Debye temperature, longitudinal speed of sound, transverse speed of sound: revTPSS, from the elastic constants"], "in_general": "The elastic constants, from strained cells in the ground state's own method, give the speeds and the Debye temperature. Cahill's model gives the conductivity of a glass, and Slack's formula a rough one for the crystal, with no scattering calculated and the anharmonicity guessed from Poisson's ratio. In our test on 51 measured crystals, with r²SCAN's elastic constants, Slack's was typically off by a factor of 2.6, either way. The ground state's own program gives the stresses. Our own scripts fit the elastic constants to them, and apply the published formulas."}, "values": {"longitudinal_sound_speed_of_a_polycrystal_in_km/s": 12.1, "shear_sound_speed_of_a_polycrystal_in_km/s": 7.62, "Debye_mean_of_the_sound_speeds_in_km/s": 8.3, "highest_sound_speed_in_any_direction_in_km/s": 13.06, "lowest_sound_speed_in_any_direction_in_km/s": 6.22, "acoustic_impedance_of_a_polycrystal_in_MRayl": 38.9, "Debye_temperature_from_the_elastic_constants_in_K": 1134, "least_lattice_thermal_conductivity_at_300_K_by_Cahill's_model_in_W/(m_K)": 1.71, "lattice_thermal_conductivity_at_300_K_by_Slack's_formula_in_W/(m_K)": 320.6}, "structure": {"cell": {"a": 4.357}, "sites": [["Si", "4a", 0, 0, 0], ["C", "4c", 0.25, 0.25, 0.25]], "relaxed_in": "revTPSS", "starting_structure": "a measured one from the Crystallography Open Database"}, "notes_on_the_results": {"notes": ["Sound, from the elastic constants by VASP's revTPSS: in a polycrystal 12.10 km/s lengthwise and 7.62 in shear, from a bulk modulus of 222 GPa, a shear modulus of 187 GPa and a density of 3.22 g/cm³. Its acoustic impedance is 38.9 MRayl.", "The three waves' speeds in km/s are 10.97, 8.74 and 8.74 along a. Over all directions they range from 6.22 to 13.06.", "Debye temperature: 1134 K, from a mean speed of 8.30 km/s, which is over the single crystal's directions and weights the slowest waves most.", "Cahill's model gives 1.71 W/(m K) at 300 K for the conductivity that its lattice would have as a glass, which is roughly the least that it could have.", "Slack's formula gives 320 W/(m K) at 300 K, for 2 atoms in the primitive cell and a Grüneisen parameter of 1.18, which is only guessed from Poisson's ratio, 0.17. No scattering of phonons was calculated."]}, "run_times": {"this_calculation": ["The learned potential PET-OMat, finite-difference Hessian to precondition DFT's relaxation, 2 runs (2 atoms): 10 to 11 s each on 4 vCPUs (AMD EPYC).", "VASP, revTPSS relaxation in a fixed cell for the elastic constants, 2 runs (2 atoms, 10×10×10 k-mesh, 2 steps): 32 to 34 s each on 4 vCPUs (AMD EPYC).", "Together these used 5.8 vCPU-minutes."]}}